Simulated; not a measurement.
{"formula": "Sr2SnSe3", "space_group": "C2/c", "property": "electric field gradients and quadrupole couplings", "method": {"name": "r²SCAN+rVV10", "program": "dft", "known_error": "In our tests on 74 crystals, 83 quadrupole couplings of various elements lay typically 10% from the measured ones, and within 25% four times in five, though small ones can be far off."}, "notes": ["The gradients are for atoms at rest. Vzz is the tensor's principal value of largest size. A coupling is the size of eQVzz/h, for the isotope's tabulated quadrupole moment Q (Stone, IAEA, INDC(NDS)-0833, 2021). A site's number counts its element's sites in the structure's order.", "Spin–orbit coupling is left out, which can move the gradients at and beside Sn. In our tests it moved some heavy elements' by next to nothing, and Bi's in Bi₂Se₃ by over half.", "The remaining notes are on the crystal's structure and ground state.", "The gap in r²SCAN+rVV10 is typically 20 to 30% too narrow, by our tests."], "structure": {"cell": {"a": 13.845, "b": 6.197, "c": 8.737, "beta": 108.4}, "sites": [["Sr", "8f", 0.1663, 0.0006, 0.0831], ["Sn", "4e", 0, 0.4882, 0.25], ["Se", "4e", 0, 0.0375, 0.25], ["Se", "8f", 0.1646, 0.4996, 0.5824]], "relaxed_in": "r²SCAN+rVV10", "starting_structure": "a calculated one from the Alexandria database"}, "values": {"sites": {"Sr": {"Vzz_1e21_V_per_m2": -0.96, "asymmetry": 0.57, "Vzz_axis": "at 27° to its shortest bond (to Se)", "isotope": "87Sr", "quadrupole_coupling_size_MHz": 7.1, "highest_NQR_line_MHz": 1.15}, "Sn": {"Vzz_1e21_V_per_m2": -9.52, "asymmetry": 0.05}, "Se1": {"Vzz_1e21_V_per_m2": 18.0, "asymmetry": 0.0}, "Se2": {"Vzz_1e21_V_per_m2": -8.19, "asymmetry": 0.09}}}, "ground_state": {"method": "r²SCAN+rVV10", "program": "dft", "energy_above_hull_meV_per_atom": 34, "magnetic_order": "none"}, "run_times": {"this_property": ["r²SCAN+rVV10 single point with electric field gradients (12 atoms, 120 k-points): 12 s on 16 vCPUs (AMD EPYC)."]}}